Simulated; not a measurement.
{"formula": "RbKBa2Br6", "space_group": "R3", "property": "relaxed structure and formation energy", "method": {"name": "r²SCAN+rVV10", "program": "dft"}, "notes": ["A learned potential took the relaxation's first steps, and DFT finished it. No distortion of lower symmetry was looked for, except any that an order of spins or orbitals brings, so the crystal may be unstable against one.", "The hull is built from a list of measured and predicted phases of these elements, in the same method. Most of those were relaxed by a learned potential and then loosely by DFT, which in a few left the potential's cell as it was.", "A label such as Ba1 counts that element's sites, in the structure's order.", "The formation energy is relative to bcc Rb, bcc K, bcc Ba and solid Br₂.", "Our list of phases has no other structure of this formula, so none was compared.", "The gap of a halide in r²SCAN+rVV10 is typically 25 to 35% too narrow, by our tests."], "values": {"formation_energy_eV_per_atom": -2.242, "energy_above_hull_meV_per_atom": 87, "cohesive_energy_eV_per_atom": 3.75, "band_gap_eV": 5.05, "gap_is_direct": true, "least_direct_gap_eV": 5.05, "density_g_per_cm3": 3.44, "volume_Å3_per_atom": 42.45, "magnetic_order": "none", "dimensions_of_bonding": 3, "is_polar": true, "nearest_neighbours_Å": {"Ba–Br": 3.18, "K–Br": 3.25, "Rb–Br": 3.35}, "neighbours": {"Rb": "6 Br (3 at 3.35 and 3 at 3.49 Å) [RbBr₆ octahedron, angles 76 to 110°]", "K": "6 Br (3 at 3.25 and 3 at 3.33 Å) [KBr₆ octahedron, angles 77 to 108°]", "Ba1": "6 Br (3 at 3.19 and 3 at 3.22 Å) [BaBr₆ octahedron, angles 80 to 103°]", "Ba2": "6 Br (3 at 3.18 and 3 at 3.23 Å) [BaBr₆ octahedron, angles 83 to 102°]", "Br1": "2 Ba at 3.19 and 3.23 Å, 1 K at 3.25 Å and 1 Rb at 3.49 Å", "Br2": "2 Ba at 3.18 and 3.22 Å, 1 K at 3.33 Å and 1 Rb at 3.35 Å"}, "lowest_mixture_of_other_formulas": [{"formula": "RbBa2Br5", "space_group": "P2_1/c", "share_of_atoms": 0.8, "formation_energy_eV_per_atom": -2.416, "structure_is_from": "the Materials Project"}, {"formula": "KBr", "space_group": "Fm-3m", "share_of_atoms": 0.2, "formation_energy_eV_per_atom": -1.979, "structure_is_from": "the Materials Project"}], "energy_above_that_mixture_meV_per_atom": 87}, "structure": {"cell": {"a": 8.363, "c": 21.027}, "sites": [["Rb", "3a", 0, 0, 0], ["K", "3a", 0, 0, 0.494], ["Ba", "3a", 0, 0, 0.2811], ["Ba", "3a", 0, 0, 0.7842], ["Br", "9b", 0.0129, 0.3018, 0.8831], ["Br", "9b", 0.0339, 0.638, 0.0505]], "relaxed_in": "r²SCAN+rVV10", "before_relaxation": {"source": "a calculated one from the Alexandria database", "space_group": "R3", "cell": {"a": 8.454, "c": 21.978}, "sites": [["Rb", "3a", 0, 0, 0], ["K", "3a", 0, 0, 0.4952], ["Ba", "3a", 0, 0, 0.2866], ["Ba", "3a", 0, 0, 0.7901], ["Br", "9b", 0.0191, 0.3075, 0.8853], ["Br", "9b", 0.0288, 0.6325, 0.053]]}}, "notes_on_the_results": {"notes": ["Through its 6 Br, each Ba shares corners with 6 Ba (Ba–Br–Ba 135 to 140°). That count leaves out Rb and K.", "No moments survive from a start with parallel spins.", "The band gap is direct, at Γ."], "on_the_method": {"known_error": "On compounds with a large volume per atom in our tests, it missed measured formation enthalpies by 0.06 eV per atom and volumes by 1.7% on average. Its competing phases and elements may have used any of our builds. Put on one zero, their energies agreed within 0.13 meV per atom in nine of ten, but about one magnetic run in fifty ended in another state."}}, "run_times": {"relaxation_and_ground_state": ["The learned potential PET-MAD, first guess at the structure, which DFT may not use (10 atoms): 14 s on 4 vCPUs (AMD EPYC).", "r²SCAN+rVV10 single point (10 atoms, 3×3×3 k-mesh, spin-polarised): 10 s on 4 vCPUs (Intel Xeon).", "r²SCAN+rVV10 relaxation, 2 runs (10 atoms): 7 s (3×3×3 k-mesh, 5 steps) and 9 s (98 k-points, 2 steps) on 16 vCPUs (Intel Xeon).", "r²SCAN+rVV10 single point with band energies (10 atoms, 3×3×3 k-mesh, bands at 43 k-points): 9 s on 16 vCPUs (Intel Xeon).", "r²SCAN+rVV10 single point with band energies (10 atoms, 3×3×3 k-mesh, bands at 3 k-points): 12 s on 4 vCPUs (Intel Xeon).", "Together these used 9.1 vCPU-minutes."]}}